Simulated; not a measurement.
{"film": "amorphous In–Ga–Zn oxide (In:Ga:Zn = 1:3:6)", "defect": "one F in place of an O", "series": "F atoms in place of O in amorphous In–Ga–Zn oxide (In:Ga:Zn = 1:3:6), from site to site", "method": "Plane-wave PAW DFT in our DFT code, at the one k-point (¼, ¼, ¼) and at the film's own fixed lattice. r²SCAN found the structures, with the middle of a smooth cutoff at 330 eV in the searches and then at 540 eV. HSE06, DD-PBE0 and HISS are single points at those structures, at 510 eV. DD-PBE0 has 1/ε∞ = 0.288 of exact exchange, by the film's calculated ε∞, and HISS is a double range-separated hybrid. An even number of electrons was relaxed without spin, and then tested for a lower magnetic state in r²SCAN, but not in the hybrids. \"HSE06, relaxed\" is no single point, but has each structure converged again in HSE06. At each charge DFT relaxed starting structures about the site. Where a first round of those gave a form of the wanted sort, with an even number of electrons, a learned potential proposed more. The lowest form of that sort was taken, which needn't be the lowest in the cell. Where hops were searched, it then settled, step by step, into any lower minimum that it reaches with its charge kept, either over less than 0.2 eV or, if that minimum is no hop away, by a way no higher than its lowest hop. The film wasn't annealed about it. At +1 it's the ion F⁻ at the chosen O's site, or within 2.5 Å of it. At −1, r²SCAN searched for a form that traps two further electrons on metals, of which one lies within 4.2 Å of that site or of the ion. Where there is none, or the level (+1/−1) lies over the conduction edge, it's a shallow donor as far as this search shows, and any such trap is at most metastable. Its starts had the ion at or beside its site, so that form and level are for an ion that has had no time to diffuse away. Parting into a neutral vacancy and a distant ion is often lower, and is estimated apart, where both were calculated. That adds the vacancy's formation energy to that of the added ion that is its cell's lowest in r²SCAN, with no interaction or barrier. Charge 0 wasn't searched, since all three traps of one electron that we tested gave it to the band in a larger cell. A formation energy has the Fermi level at the same method's conduction edge, counts F from ½F₂ and O from ½O₂ at rest, and has Kumagai and Oba's correction for a charge's images. A level (q/q′) is the Fermi level at which those charges' lowest forms tie. Unless they say otherwise, levels are counted from the same method's conduction edge in the perfect cell, with its atoms at rest, so a positive one is in the band. The valence edge is that cell's highest filled level, and a level under it means that the holes would rather be in the band. Two charges' forms may lie at different places, and what is calculated from both then includes the energy of that move. The edges are from a 2×2×2 mesh through Γ. Electrons that spread over more than a quarter of the atoms are the band's, and give no value. Atoms' charges and spins, lengths and harmonic wavenumbers are r²SCAN's, the last with all but the defect's own atoms held. A free energy adds the ideal gases, those atoms' modes and an O₂'s spin states, less the chosen O's three modes for each O of the film that those atoms include or replace, and no other change in the film's vibrations or edges. To see whether the glass itself had relaxed, each of r²SCAN's forms was undone and relaxed, which can miss a gain. A form one hop away wasn't, and may include one. It's the end of a hop that was recorded, and others may end lower. In, Ga and Zn count as bonded to O, F or N within 2.65, 2.35 and 2.5 Å, and to Cl within 0.35 more. Two anions are bonded within 2.1 Å, or 2.3 with Cl. A metal's count of O leaves out an added O₂. Its bond to O is broken or made if it passes that length by 0.15 Å on both sides. Coordinates are in Å from the middle of the defect's anions, or from the O that has most of a lone hole, as are a form's distances to the chosen site and to other forms. The film's change leaves out any atom that is added or taken out, with its bonds.", "film's_making": "The film is modelled by 8 cubic, periodic and stoichiometric cells of 154 atoms, with no surface and no hydrogen of their own. A learned potential cooled each from a melt, at 10 K/ps from 1,900 to 700 K, at no pressure. r²SCAN relaxed the cells to zero pressure, though a cube keeps a shear stress of about 1 GPa, and aged them: it put a vacancy (neutral, and +2) or a proton at each O, or a hydride beside each metal atom, relaxed, undid that and relaxed again, and kept any form that was over 0.04 eV lower with no O–O or metal–metal bond. A wider search can still find lower ones. A sputtered or ALD film isn't made so, and its structure may differ.", "known_errors": "At 30 sites of ten such defects in three compositions, r²SCAN's search was repeated with up to twice the starts and other random shakes. Of their 55 forms, 51 kept their energy within 0.05 eV. The other four differed by 0.3 to 0.5 eV (20 to 35% of r²SCAN's mean gap), two each way, so a search can miss a lower form. The two that fell were among the five traps beside F or Cl, so the level (+1/−1) may well be too high, there by 0.15 eV. In cells four times as large, relaxed again in r²SCAN at the lower cutoff and with no new search, 55 formation energies moved by 0.13 eV, and 39 levels by 0.12 (root mean squares; both about 9% of that gap). Those of charged added O, of two holes and of two trapped electrons moved by up to 0.5. At the same structures, 16 r²SCAN levels differed in VASP by 0.04 eV, and 47 formation energies by 0.08 (root mean squares; 3 and 6% of that gap). From each method's conduction edge, 27 two-electron levels of added O, and of N, F or Cl in an O's place, lay on average 0.60 eV higher in r²SCAN than in the RPA with G₀W₀'s edge, and 0.42 higher in HSE06 (20 and 14% of G₀W₀'s gap). DD-PBE0's and HISS's differed from the RPA's by 2 and 4% of it (root mean squares).", "lab_check": "No energy or level of this defect in an amorphous film was compared with a measurement, so those and their trends with composition are unchecked. In crystals, the enthalpies of making ZnF₂ and GaF₃ from their metals' oxides and F₂, with O₂ given off, were compared with measured ones, at 298 K and with r²SCAN's harmonic modes. HSE06's were 2.5% off (0.05 eV for each F; a root mean square), within our bar of 0.2 eV, r²SCAN's and DD-PBE0's 3%, and HISS's 6%. In crystalline In₂O₃ and ZnO, r²SCAN's search found no form that traps further electrons. That agrees with measured films of In₂O₃ and (Mg,Zn)O, in which F is a shallow donor, though most of their F gives no carrier. HSE06's gap of amorphous InGaZnO₄ is 21% under measured ones, and DD-PBE0's and HISS's are 8 to 9% over.", "cell": {"atoms": "In7 Ga21 Zn42 O84", "side_Å": 12.36, "film's_density_g/cm³": 5.44}, "site": "cell 5, site 106 (GaZn3), an O that was chosen at random, apart from its cell's others", "that_O_in_the_perfect_film": {"its_metals_(and_how_many_O_each_has)": "Ga at 1.83 Å (4 O), Zn at 1.94 Å (4 O), Zn at 1.94 Å (4 O), Zn at 2.40 Å (5 O)", "Bader_charge_e": -1.3, "electron's_potential_energy_over_the_mean_at_O_eV": -0.02, "atoms_within_3.5_Å_of_it_xyz": "O 0.00 0.00 0.00; Ga -1.33 0.82 -0.96; Zn 0.42 0.55 1.81; Zn -0.03 -1.94 -0.06; Zn 1.37 1.81 -0.80; O 2.16 1.28 1.05; O -0.17 1.73 -2.18; O 0.04 -2.19 1.86; O -2.25 1.87 0.24; O -2.51 -0.28 -1.82; O -1.23 -2.58 -1.55; O 2.93 -0.83 -1.33; O -0.12 2.29 2.63"}, "cell's_gap_eV": {"r²SCAN": 1.35, "HSE06": 2.53, "DD-PBE0": 3.6, "HISS": 3.42, "HSE06, relaxed": 2.58}, "calculated_static_permittivity_in_the_correction": 11.7, "charges": [{"charge": "+1", "starting_structures": "23", "it_is": "a fluoride ion", "its_anions": [{"atom": "F", "its_metals_(and_how_many_O_each_has)": "Ga at 1.91 Å (4 O), Zn at 2.02 Å (3 O), Zn at 2.41 Å (4 O)", "Bader_charge_e": -0.8}], "from_the_chosen_site_Å": 0.51, "film's_change": {"furthest_move": "O by 1.22 Å", "move_over_0.5_Å": "2 O and 1 Zn", "bonds_broken": "1 Ga–O and 1 Zn–O", "bonds_made": "2 Zn–O"}, "atoms_within_3.5_Å_xyz": "F 0.00 0.00 0.00; Ga -1.36 1.07 -0.82; Zn -0.29 -1.95 0.46; Zn 0.36 0.59 2.31; Zn 1.33 2.12 -0.41; O -0.11 1.99 -1.83; O -0.11 -1.48 2.30; O 1.91 1.39 1.40; O -1.95 1.82 0.73; O -2.51 -0.16 -1.52; O -1.42 -2.49 -1.05; O 2.86 -0.62 -0.90; O 1.08 -3.10 -0.39", "its_own_atoms'_wavenumbers_cm⁻¹": [437, 280, 180], "formation_energy_eV": {"r²SCAN": -0.82, "HSE06": -0.55, "DD-PBE0": -0.11, "HISS": -0.17, "HSE06, relaxed": -0.52}, "of_which_the_images'_correction_in_r²SCAN_eV": 0.12, "to_add_for_a_free_energy_eV": {"against": "1 bar of F₂ and 0.2 bar of O₂", "100 °C": -0.07}}, {"charge": "−1", "starting_structures": "44, of which 26 shared their charge with a band, or had no bond to hold it", "it_is": "a fluoride ion, with two electrons trapped near it", "its_anions": [{"atom": "F", "its_metals_(and_how_many_O_each_has)": "Ga at 1.88 Å (4 O), Zn at 2.14 Å (3 O), Zn at 2.15 Å (4 O)", "Bader_charge_e": -0.8}], "trapped_electrons": {"of_the_highest_filled_level": "Ga with 3 O has 23% (and gains 0.76 e), Zn with 3 O has 17% (and gains 0.37 e)", "closest_of_those_metals": "Ga–Zn at 2.40 Å, against 3.05 in the perfect film"}, "from_the_chosen_site_Å": 0.36, "film's_change": {"furthest_move": "O by 1.72 Å", "move_over_0.5_Å": "3 O and 2 Zn", "bonds_broken": "1 Ga–O and 3 Zn–O", "bonds_made": "1 In–O, 1 Ga–O and 1 Zn–O"}, "atoms_within_3.5_Å_xyz": "F 0.00 0.00 0.00; Ga -1.18 0.97 -1.09; Zn 0.71 -2.01 -0.17; Zn 0.94 0.28 1.92; O 1.75 -1.43 1.25; O -1.97 1.79 0.38; Zn 1.74 1.91 -0.83; O 0.24 1.66 -2.15; O -2.19 -0.36 -1.83; O 2.44 1.27 0.92; O -0.74 -2.55 -1.36; Zn -0.77 3.00 1.27; O 0.28 2.11 2.63", "its_own_atoms'_wavenumbers_cm⁻¹": [498, 238, 148], "trapped_electrons'_Kohn–Sham_level_from_the_conduction_edge_eV": {"r²SCAN": -0.03, "HSE06": -0.65, "DD-PBE0": -1.58, "HISS": -1.15, "HSE06, relaxed": -0.75}, "formation_energy_eV": {"r²SCAN": 0.98, "HSE06": 0.78, "DD-PBE0": 0.32, "HISS": 0.41, "HSE06, relaxed": 0.75}, "of_which_the_images'_correction_in_r²SCAN_eV": 0.1, "to_add_for_a_free_energy_eV": {"against": "1 bar of F₂ and 0.2 bar of O₂", "100 °C": -0.07}}], "between_the_charges'_forms_in_r²SCAN_Å": {"+1 and −1": 0.7}, "levels_from_the_conduction_edge_eV": {"(+1/−1)": {"r²SCAN": 0.9, "HSE06": 0.66, "DD-PBE0": 0.22, "HISS": 0.29, "HSE06, relaxed": 0.64}}, "stablest_of_these_charges_at_the_conduction_edge,_before_any_hop": {"r²SCAN": "+1", "HSE06": "+1", "DD-PBE0": "+1", "HISS": "+1", "HSE06, relaxed": "+1"}, "those_methods_agree_on_it": true, "formation_energy_of_this_site's_bare_vacancy,_before_any_settling_elsewhere,_by_charge_eV": {"+2": {"r²SCAN": 3.72, "HSE06": 4.01, "DD-PBE0": 4.95, "HISS": 5.0, "HSE06, relaxed": 4.05}, "0": {"r²SCAN": 3.63, "HSE06": 3.46, "DD-PBE0": 3.55, "HISS": 3.87, "HSE06, relaxed": 3.46}}, "energy_of_filling_it_from_½F₂,_with_electrons_at_the_conduction_edge_eV": {"from charge 0 to +1": {"r²SCAN": -4.45, "HSE06": -4.01, "DD-PBE0": -3.66, "HISS": -4.04, "HSE06, relaxed": -3.98}, "from charge +2 to +1": {"r²SCAN": -4.54, "HSE06": -4.56, "DD-PBE0": -5.07, "HISS": -5.17, "HSE06, relaxed": -4.57}}, "if_it_parts_into_that_vacancy_and_a_distant_ion": {"added_ions_compared_in_this_cell": 2, "formation_energy_of_the_lowest_at_−1_eV": {"r²SCAN": -3.27, "HSE06": -3.27, "DD-PBE0": -3.79, "HISS": -3.95, "HSE06, relaxed": -3.3}, "its_sum_with_the_neutral_vacancy's_eV": {"r²SCAN": 0.36, "HSE06": 0.19, "DD-PBE0": -0.24, "HISS": -0.08, "HSE06, relaxed": 0.16}, "that_sum_over_the_searched_form_at_−1_eV": {"r²SCAN": -0.62, "HSE06": -0.59, "DD-PBE0": -0.56, "HISS": -0.49, "HSE06, relaxed": -0.6}, "level_(+1/−1)_with_that_sum,_from_the_conduction_edge_eV": {"r²SCAN": 0.59, "HSE06": 0.37, "DD-PBE0": -0.06, "HISS": 0.05, "HSE06, relaxed": 0.34}}, "repeats": [{"method": "r²SCAN in VASP 6.6.1, with its usual PAW potentials (In_d, Ga_d, Zn, O and F), at 600 eV and at the same k-point and structures. Where a filled level lies within 0.5 eV of the conduction edge, the lower of a singlet and a triplet is taken. A charged cell's PBEsol start warns of BRMIX, as it begins from neutral atoms. The gases, the alignment, the gap and the edge are VASP's own, the last two from a run at Γ alone.", "cell's_gap_eV": 1.32, "formation_energy_by_charge_eV": {"+1": -0.77, "−1": 1.09}, "level_(+1/−1)_from_the_conduction_edge_eV": 0.93}], "notes": ["At charge +1, this is the form into which it settled while its hops were searched, 0.04 eV under the first search's lowest in r²SCAN. ", "At charge −1, in r²SCAN, the highest filled level lies over the conduction edge or within 0.3 eV of it, so in a larger cell the band may take its electrons.", "In r²SCAN, HSE06, DD-PBE0, HISS and relaxed HSE06 it's a shallow donor here, unless the ion can leave its site behind, and this form at −1 is at most metastable."], "note_on_the_runs": "A run of rough relaxations has up to four, with the time of all and the steps of the longest.", "run_times": ["rough r²SCAN relaxations of a search, in our DFT code, 30 runs (154 atoms): 81 to 2,376 s each on 4 vCPUs (AMD EPYC, Intel Xeon).", "relaxations with a learned potential, and not DFT (154 atoms): 5 s on one shared H100.", "r²SCAN relaxation and single point, in our DFT code, 4 runs (154 atoms): 170 to 463 s each on 8 vCPUs (AMD EPYC, Intel Xeon).", "single points in HSE06, DD-PBE0, HISS, with the search for lower states, in our DFT code, 3 runs (154 atoms): 38 to 69 s each on one H100.", "HSE06 relaxation and single point, in our DFT code, 3 runs (154 atoms): 21 to 53 s each on one H100.", "r²SCAN force constants by finite differences, in our DFT code, 4 runs (154 atoms): 158 to 441 s each on 8 vCPUs (AMD EPYC, Intel Xeon).", "the molecule F₂ in each method, with its modes, in our DFT code (2 atoms): 238 s on 8 vCPUs (AMD EPYC 9755).", "the molecule O₂ in each method, in our DFT code (2 atoms): 270 s on 8 vCPUs (AMD EPYC).", "r²SCAN relaxation and single point, in our DFT code (154 atoms): 11 s on one H200.", "single points in HSE06, DD-PBE0, HISS, with the search for lower states, in our DFT code (154 atoms): 50 s on one H200.", "HSE06 relaxation and single point, in our DFT code (154 atoms): 19 s on one H200.", "single points in r²SCAN, HSE06, DD-PBE0, HISS, with the search for lower states, in our DFT code (154 atoms): 94 s on one H200.", "single points in HSE06, with the search for lower states, in our DFT code (154 atoms): 34 s on one H200."]}